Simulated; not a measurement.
{"formula": "InN", "space_group": "P6_3mc", "property": "the optical frequencies, with the atoms that move in each", "method": {"name": "lattice dynamics at Γ, starting from the crystal as relaxed in HSEsol", "program": "our DFT code", "run_in": "HSEsol", "as_run": ["Our DFT code calculated the vibrations at Γ by perturbation theory in HSEsol, for the relaxed crystal."], "in_general": "The harmonic frequencies at the zone centre of the primitive cell are calculated in the ground state's own method and magnetic order, for a metal or an insulator. They leave out the longitudinal shift, anharmonicity and the rest of the zone, so they can't show that a crystal is stable. Against 15 or more crystals' measurements, r²SCAN's and HSE06's highest frequency was typically 2 or 3% off, more if soft. Our DFT code gives the force constants, or VASP the forces on displaced atoms, from which our own scripts take them. The scripts impose the crystal's symmetry and the acoustic sum rule, and find the modes."}, "notes": ["Our DFT code calculated the vibrations at Γ by perturbation theory in HSEsol, for the relaxed crystal."], "structure": {"cell": {"a": 3.511, "c": 5.658}, "sites": [["In", "2b", "1/3", "2/3", 0], ["N", "2b", "1/3", "2/3", 0.3796]], "relaxed_in": "HSEsol", "starting_structure": "a measured one from the Crystallography Open Database"}, "values": {"lowest_optical_vibration_at_Γ_in_cm⁻¹": 91, "highest_vibration_at_Γ_without_the_longitudinal_shift_in_cm⁻¹": 604}, "notes_on_the_results": {"notes": ["Optical vibrations at Γ in cm⁻¹, each with the element that has the largest share of its kinetic energy: 91 (×2, 92% In), 233 (100% In), 460 (89% N), 489 (×2, 89% N), 506 (×2, 92% N), 604 (100% N). In a polar crystal these are the transverse frequencies.", "Each element's frequency in cm⁻¹, if one of its atoms moved in every primitive cell, all in step, with the other atoms held, as a root mean square over sites and directions: In 177 and N 491. That leaves out the forces between an atom and its own copies, the nearest 3.5 Å away, so an atom that moved alone could be far faster. The root mean square of all the frequencies at Γ, with the three acoustic ones as zero, is 369 cm⁻¹."]}, "run_times": {"this_calculation": ["Our DFT code, HSEsol DFPT Γ-point phonons with their ground state (4 atoms, 847 k-points): 3.4 min on 32 vCPUs (Intel Xeon)."]}}